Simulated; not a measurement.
{"formula": "Mg2AsN3", "space_group": "Cmc2_1", "property": "band gap", "method": {"name": "HSE06, without phonons or spin–orbit coupling, but for the values that name the coupling", "program": "dft"}, "notes": ["Coordinates of k are in the reciprocal axes of the conventional cell."], "values": {"band_gap_eV": 4.1, "gap_type": "indirect", "valence_top_at": "zone-boundary point k = (0, 0, 0.5)", "conduction_bottom_at": "Γ", "least_direct_gap_eV": 4.22, "least_direct_gap_at": "Γ", "band_gap_with_spin_orbit_eV": 4.1}, "structure": {"cell": {"a": 9.93, "b": 5.746, "c": 5.035}, "sites": [["Mg", "8b", 0.1661, 0.163, 0], ["As", "4a", 0, 0.3333, 0.5007], ["N", "4a", 0, 0.3676, 0.8676], ["N", "8b", 0.1494, 0.1884, 0.414]], "relaxed_in": "r²SCAN", "starting_structure": "a calculated one, made by putting other elements into a structure from the Materials Project or the Crystallography Open Database and relaxing it with the learned potential PET-OMat"}, "ground_state": {"method": "r²SCAN", "program": "dft", "energy_above_hull_meV_per_atom": 0, "band_gap_eV": 3.26, "magnetic_order": "none"}, "notes_on_the_results": {"notes": ["Spin–orbit coupling doesn't change the gap in r²SCAN on this structure, and so is taken not to change HSE06's."], "on_the_method": {"known_error": "In our tests on crystals other than halides to which it gave 4 to 6 eV, HSE06 missed 14 measured band gaps by 0.4 eV on average, nearly always too narrow, and 28 edges of absorption by as much, either way."}}, "run_times": {"this_property": ["HSE06 single point with band energies (12 atoms, 36 k-points, bands at 3 k-points): 18 s on 16 vCPUs (AMD EPYC).", "r²SCAN+SOC single point with band energies (12 atoms, 72 k-points, with a search for the band edges): 67 s on 16 vCPUs (AMD EPYC).", "Together these used 23 vCPU-minutes.", "Of these, the runs added for a study of the band edges with spin–orbit coupling used 18 vCPU-minutes."]}}